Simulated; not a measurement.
{"formula": "Mn2(CO3)3", "space_group": "P-1", "property": "effective masses", "method": {"name": "r²SCAN+U without spin–orbit coupling or phonons, as the bare bands' conductivity masses, averaged over each edge's carriers at 300 K", "program": "The DFT code and BoltzTraP2 26.3.1"}, "notes": ["A carrier's mass is the harmonic mean over directions.", "The distance to the next band is the least at one k-point, among the states within 0.1 eV of the edge.", "The moments are held in their order, which a real crystal may have lost at 300 K. Another order, even of nearly the same energy, can halve or double a heavy mass.", "Values are capped at 50 mₑ. A heavier mass is only rough, and the interpolation's noise can make it far too light.", "These masses can depend strongly on the U, and with the same U two codes differed by a quarter in one of our tests. Real carriers in such a crystal may hop as small polarons, which are left out.", "The remaining notes are on the crystal's structure and ground state.", "In our tests on oxides, the gap in r²SCAN with a U missed measured ones by 0.5 eV on average, and was about as often too wide as too narrow.", "r²SCAN+U can choose the wrong magnetic order, or give one to a crystal that really has none."], "caution": "Some of these results are doubtful; see the notes after them.", "values": {"electron_mass_mₑ": 2.1, "electron_masses_by_direction_mₑ": {"at 3° from [10−1]": 0.75, "at 18° from the normal to the ac plane": 13, "at 16° from [111]": "over 50"}, "electron_density_of_states_mass_mₑ": 4.2, "effective_density_of_conduction_states_at_300_K_per_cm3": 2.1e+20, "distance_to_the_next_conduction_band_of_its_spin_eV": 0.11, "hole_mass_mₑ": 6.0, "hole_masses_by_direction_mₑ": {"at 9° from [1−10]": 2.8, "at 18° from [101]": 10, "at 18° from [11−1]": 24}, "hole_density_of_states_mass_mₑ": 6.2, "effective_density_of_valence_states_at_300_K_per_cm3": 3.9e+20, "distance_to_the_next_valence_band_of_its_spin_eV": 0.04}, "structure": {"cell": {"a": 7.262, "b": 7.89, "c": 7.868, "alpha": 60.18, "beta": 84.7, "gamma": 89.64}, "sites": [["Mn", "2i", 0.0392, 0.174, 0.1612], ["Mn", "2i", 0.4603, 0.1697, 0.1677], ["C", "2i", 0.2403, 0.0774, 0.8731], ["C", "2i", 0.2539, 0.5388, 0.0861], ["C", "2i", 0.2559, 0.868, 0.5437], ["O", "2i", 0.0891, 0.8132, 0.6279], ["O", "2i", 0.0932, 0.0511, 0.812], ["O", "2i", 0.1048, 0.6225, 0.0562], ["O", "2i", 0.2333, 0.1621, 0.9791], ["O", "2i", 0.2515, 0.3482, 0.1579], ["O", "2i", 0.2648, 0.9859, 0.3538], ["O", "2i", 0.3979, 0.8079, 0.6302], ["O", "2i", 0.4009, 0.0396, 0.8267], ["O", "2i", 0.4129, 0.6215, 0.0623]], "relaxed_in": "r²SCAN+U (U = 1.7 eV on Mn)", "starting_structure": "a calculated one from the Alexandria database"}, "ground_state": {"method": "r²SCAN+U", "program": "dft", "energy_above_hull_meV_per_atom": 62, "magnetic_order": "antiferromagnetic"}, "notes_on_the_results": {"notes": ["Electrons: 0.75 mₑ at 3° from [10−1], 12.9 at 18° from the normal to the ac plane and 54 at 16° from [111], with a harmonic mean of 2.10. Their density-of-states mass, with all bands and valleys, is 4.15 mₑ. At the edge's own wavevector, the next band of its spin lies 0.20 eV higher. Among the states within 0.1 eV of the edge, that vertical distance falls to about 0.11 eV.", "The gap of these bands, 1.01 eV, is well under HSE06's, 2.47, but HSE06 can overstate the gaps of such compounds, so either may be the nearer.", "The magnetic cell is twice as large as the crystal's primitive cell. That folds the bands, so the next band can be the same one, brought from another wavevector."], "on_the_method": {"known_error": "We have no test on magnets or on bands as narrow as its holes', whose masses depend strongly on the functional and the U, and whose real carriers often hop as small polarons."}}, "run_times": {"this_property": ["r²SCAN+U single point with band energies, 8 runs (56 atoms, 75 k-points, spin-polarised): from 98 s (bands at 42 k-points) to 5.0 min (bands at 160 k-points) on 16 vCPUs (AMD EPYC), summing to 30 min.", "BoltzTraP2, band interpolation and Boltzmann transport (56 atoms, 14 bands, 558 irreducible k-points): 5 s on 4 vCPUs (Intel Xeon).", "Together these used 7.9 vCPU-hours."]}}